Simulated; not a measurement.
{"formula": "ScInMo2O8", "space_group": "P-3m1", "property": "orbital make-up of the electronic states", "method": {"name": "r²SCAN+U (U = 2.7 eV on Mo), with Löwdin's projections of the states", "program": "our DFT code", "known_error": "In our tests on eleven compounds of Cr to Ni, VASP's U, which acts on other orbitals than our DFT code's, gave the d states 1 to 9 points more of the valence edge, in one made the lowest empty state another band's, and moved the d states' centre up by up to 0.4 eV and the anion's p down by up to 0.6 in the five where those were compared, while another choice of orbitals often changes a share by 10 to 60% of itself."}, "notes": ["Our DFT code projects the states on free atoms' orbitals, made orthogonal by Löwdin's method, and our own script averages over energy, so counts and shares are approximate.", "A shell's centre is the mean energy of the middle 80% of its filled states, over all its element's atoms, and its marks are the means around their 10% and 90% points. Its count includes its share of the bonds, so a formally empty shell has one too.", "What a shell has below the lowest energy that is counted, as in the 2s bands of N, O and F, is left out, so its count can be short.", "Energies are from the valence-band top, and states are counted down to −12 eV, or −17 for In 5s. A shell may have gaps between its marks, so its centre is a mean and needn't be a level. Weight in a distant band can pull a mark far out, and the centre too.", "The U lowers the filled states of the shell that it acts on and raises the empty ones, so these figures depend on its size.", "The shares of the highest filled and the lowest empty state are means over any states that are degenerate with them. Those within 0.3 eV can differ, since a flatter band nearby can outweigh that state.", "The rest of the states lies in shells that aren't named, such as most elements' outer s, or in no orbital, as between the atoms. Most metals' empty p shells aren't projected on, so their neighbours' counts and shares take in part of that weight.", "The d shell of Sc is wide enough to take in part of the neighbours' states, so its weight in the filled states can be too high.", "These states are calculated without spin–orbit coupling, which would split In 5p.", "The remaining notes are on the crystal's structure and ground state.", "In our tests on oxides, the gap in r²SCAN with a U missed measured ones by 0.5 eV on average, and was about as often too wide as too narrow."], "structure": {"cell": {"a": 5.82, "c": 7.285}, "sites": [["Sc", "1a", 0, 0, 0], ["In", "1b", 0, 0, 0.5], ["Mo", "2d", "1/3", "2/3", 0.2497], ["O", "2d", "1/3", "2/3", 0.4859], ["O", "6i", 0.1655, 0.8345, 0.1725]], "relaxed_in": "r²SCAN+U (U = 2.7 eV on Mo)", "starting_structure": "a calculated one from the Open Quantum Materials Database"}, "values": {"filled_shells": {"Sc 3d": {"electrons_per_atom": 1.1, "centre_eV": -3.77, "lower_mark_eV": -5.1, "upper_mark_eV": -2.1}, "In 5s": {"electrons_per_atom": 1.9, "centre_eV": -0.88, "lower_mark_eV": -4.5, "upper_mark_eV": -0.1}, "In 5p": {"electrons_per_atom": 0.4, "centre_eV": -3.46, "lower_mark_eV": -5.0, "upper_mark_eV": -1.9}, "Mo 4d": {"electrons_per_atom": 3.4, "centre_eV": -4.51, "lower_mark_eV": -5.2, "upper_mark_eV": -3.4}, "O 2p": {"electrons_per_atom": 4.8, "centre_eV": -2.86, "lower_mark_eV": -4.9, "upper_mark_eV": -1.4}}, "shares_within_0.3_eV_of_the_valence_band_top_percent": {"In 5s": 66, "O 2p": 25, "Mo 4d": 4, "the rest": 5}, "shares_within_0.3_eV_of_the_conduction_band_bottom_percent": {"Mo 4d": 48, "Sc 3d": 25, "O 2p": 21, "In 5p": 3, "the rest": 3}, "shares_of_the_highest_filled_state_percent": {"In 5s": 55, "O 2p": 38, "Mo 4d": 1, "the rest": 6}, "shares_of_the_lowest_empty_state_percent": {"Mo 4d": 49, "Sc 3d": 30, "O 2p": 18, "the rest": 3}}, "ground_state": {"method": "r²SCAN+U", "program": "our DFT code", "energy_above_hull_meV_per_atom": 150, "magnetic_order": "none"}, "run_times": {"this_property": ["Our DFT code, r²SCAN+U single point with density of states (12 atoms, 100 k-points, 968-point k-mesh for the density of states): 13 s on 16 vCPUs (AMD EPYC)."]}}